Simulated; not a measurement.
{"formula": "InP", "space_group": "P6_3mc", "property": "point defect", "of": {"defect": "Mg on In's site"}, "method": {"name": "DD-RSH-CAM supercell at one k-point, with the atoms held where r²SCAN+rVV10 left them after a search in PBEsol, and corrected for its size", "program": "VASP 6.6.1, with our DFT code for the band gap and the permittivities, and pydefect 0.10.1 for the correction", "known_error": "Four deep acceptors' levels were 0.4 to 1.2 eV deeper than measured."}, "notes": ["Charges from +1 to −1 were calculated, in a supercell of 48 atoms whose images lie 10.8 Å apart. There, at one mean-value k-point, away from Γ, VASP relaxed eight defect structures with PBEsol, and then, with r²SCAN+rVV10, the best at each charge that the defect held. A relaxation stops, often at its first step in the second functional, once it is predicted to gain under 4 meV more in the first or 8 meV in the second, and that gain is counted. One that runs out of steps may have up to 50 meV left. The size correction (after Kumagai and Oba) uses a static permittivity of 11.8 to 12.5 by axis.", "Only the nearest neighbours are listed, so longer bonds may be left out.", "A shallow level's depth isn't the hybrid's own, since the model takes its mass and permittivity from the study in r²SCAN.", "The remaining notes are on the crystal's structure and ground state.", "The gap in r²SCAN+rVV10 is typically 20 to 30% too narrow, by our tests."], "caution": "Some of these results are doubtful; see the notes after them.", "values": {"host_band_gap_eV": 1.54, "stable_charges": [0, -1], "transition_levels": [{"charges": "0/-1", "above_valence_band_eV": 0.06, "below_conduction_band_eV": 1.48, "kind": "shallow acceptor"}]}, "measured": ["Measured on InP (F-43m): defect level above the valence band 41 meV (for Mg, shallow acceptor).", "Measured on InP (F-43m): defect level above the valence band 41 meV, or 0.041 eV (for Mg, shallow acceptor, cation site).", "Measured on InP (F-43m): defect level above the valence band 41 meV (for Mg, acceptor).", "Measured on InP (F-43m): defect level above the valence band 41 meV (for Mg, shallow acceptor, cation site)."], "structure": {"cell": {"a": 4.155, "c": 6.82}, "sites": [["In", "2b", "1/3", "2/3", 0], ["P", "2b", "1/3", "2/3", 0.3745]], "relaxed_in": "r²SCAN+rVV10", "starting_structure": "a calculated one from the Open Quantum Materials Database"}, "ground_state": {"method": "r²SCAN+rVV10", "program": "our DFT code", "energy_above_hull_meV_per_atom": 0, "magnetic_order": "none"}, "notes_on_the_results": {"notes": ["VASP then ran DD-RSH-CAM on two of the defect's structures and on the perfect cell, with the atoms held. Those are the states that were stable in r²SCAN or might become so, and the hybrid hasn't tested any other charge. The valence-band top is the perfect cell's highest level, moved by r²SCAN's step from its k-point to the true top, and the gap of 1.5 eV is DD-RSH-CAM's by our DFT code. DD-RSH-CAM's share of exact exchange falls from 100% at short range to 11% at long range, which is the inverse of the crystal's electronic permittivity, and is half way between at 0.4 Å.", "As the Fermi level rises through the gap, the defect's charge goes from 0 to −1. (0/−1) is shallow: no deeper state of its hole was found, and a hydrogen-like model with a calculated band mass of 0.63 free-electron masses binds it by roughly 0.06 eV. No positive state was found to be stable in the gap.", "Counting from the valence-band top, the study from r²SCAN+rVV10's energies, in HSE06's gap of 1.5 eV, has (0/−1) shallow, about 0.06 eV from the valence-band top by a hydrogen-like model.", "At a charge of −1, it has 4 P at 2.50 Å, where In had 4 P at 2.55 Å.", "In DD-RSH-CAM some of the charge is in a band at a charge of 0, so that state is left out.", "These further numbers aren't settled. A state at a charge of 0 isn't counted, since some of the charge is in a band. If it is counted, then by DD-RSH-CAM's own states, at 0 and −1, (0/−1) lies 0.10 eV above the valence-band top. The energy of so spread a hole depends on the cell. At its one k-point, the perfect crystal's highest filled level lies 0.28 eV below the valence-band top, and the hole gains up to 0.19 eV by exchange with itself.", "Another form of this crystal is 5 meV per atom lower, so this one may be unstable to a distortion that this supercell can't hold."]}, "run_times": {"this_property": ["Our DFT code, r²SCAN DFPT permittivity and Born charges with their ground state (4 atoms, 320 k-points, 847-point k-mesh for the density and further k-points of its own for the field's response): 66 s on 4 vCPUs (AMD EPYC).", "Our DFT code, RPA@r²SCAN dielectric matrix at one q-point with its ground state (4 atoms, 2×2×2 k-mesh, 915 empty bands, 150 eV screening cutoff): 6 s on 16 vCPUs (AMD EPYC).", "Our DFT code, DD-RSH-CAM single point (4 atoms, 196 k-points): 14 s on 16 vCPUs (AMD EPYC).", "Our DFT code, r²SCAN single point, 2 runs (4 atoms): 5 s (144 k-points) and 6 s (486 k-points) on 4 vCPUs (AMD EPYC).", "Our DFT code, r²SCAN single point with band energies, 3 runs (4 atoms): from 6 s (245 k-points, bands at 4 k-points) to 9 s (144 k-points, bands at 3 k-points) on 4 vCPUs, summing to 23 s.", "Our DFT code, HSE06 single point (4 atoms, 196 k-points): 13 s on 16 vCPUs (AMD EPYC).", "Our DFT code, r²SCAN DFPT Γ-point phonons, permittivity and Born charges with their ground state (4 atoms, 320 k-points, 847-point k-mesh for the density and further k-points of its own for the field's response): 73 s on 4 vCPUs (AMD EPYC).", "pydefect, finite-size charge corrections, 8 runs: 2 to 3 s each on 4 vCPUs, summing to 20 s.", "Its runs, timed or not, include those on the perfect crystal, and the semilocal search for the defect's structures."]}}